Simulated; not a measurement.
{"formula": "Ca", "space_group": "Fm-3m", "property": "phonon spectrum", "method": {"name": "harmonic phonons by finite displacements in r²SCAN", "program": "The DFT code for the forces and phonopy 4.13 for the interpolation, with our own scripts for the force constants and sums", "known_error": "In our tests on crystals that r²SCAN makes metals without moments, the entropy at 298 K was typically 2% from the measured one and at worst 13% too low (13 crystals), the highest optical frequency at Γ, without any longitudinal shift, typically 4% and at worst 14% (14), and the zone's boundary wasn't tested."}, "notes": ["The force constants are from frozen waves at 16 distinct wavevectors, on a superlattice that is at least 23 Å across.", "The electrons are smeared by 0.15 eV, which weakens any anomaly that comes from the Fermi surface.", "The sums over the modes are given whether or not the crystal survives to each temperature, and leave out anharmonicity, thermal expansion and the electrons' part.", "The k-points can move a metal's low modes far: in our tests a denser mesh raised one by half in one metal, and made a large imaginary one real in another.", "An instability that the Fermi surface causes between the calculated wavevectors could be missed, as could a weak one to a uniform strain.", "The Debye temperature is that of a Debye spectrum with the same mean frequency, and can lie far from the usual one, which rests on the sound waves.", "The dispersion's lines are in the reciprocal axes of the conventional cell, and run from Γ up to the wave that doubles the primitive cell. A point with * is interpolated, which is least sure for the lowest branches, and can make a real mode imaginary."], "structure": {"cell": {"a": 5.568}, "sites": [["Ca", "4a", 0, 0, 0]], "relaxed_in": "r²SCAN", "starting_structure": "a measured one from the Crystallography Open Database"}, "values": {"has_imaginary_modes": false, "highest_frequency_cm-1": 170, "frequencies_at_zone_boundary_cm-1": {"L": [77, 77, 159], "X": [131, 131, 170]}, "dispersion_cm-1": {"(ζ, 0, 0)": {"ζ = 0": [0, 0, 0], "ζ = 1/4*": [49, 49, 56], "ζ = 1/2*": [92, 92, 113], "ζ = 3/4*": [121, 121, 155], "ζ = 1": [131, 131, 170]}, "(ζ, ζ, 0)": {"ζ = 0": [0, 0, 0], "ζ = 1/4*": [32, 70, 93], "ζ = 1/2*": [75, 126, 138], "ζ = 3/4*": [115, 138, 159], "ζ = 1": [131, 131, 170]}, "(ζ, ζ, ζ)": {"ζ = 0": [0, 0, 0], "ζ = 1/8*": [28, 28, 65], "ζ = 1/4*": [53, 53, 118], "ζ = 3/8*": [70, 70, 150], "ζ = 1/2": [77, 77, 159]}}, "density_of_states": {"bin_width_cm-1": 10, "percent_of_modes": [0, 0, 1, 1, 2, 2, 4, 6, 8, 9, 11, 9, 9, 10, 9, 15, 3]}, "mean_frequency_cm-1": 114, "debye_temperature_of_the_mean_frequency_K": 219, "widest_gap_cm-1": 0, "zero_point_energy_meV_per_atom": 21.3, "vibrational_free_energy_meV_per_atom": {"50 K": 20, "100 K": 15, "200 K": -11, "298 K": -49, "600 K": -208, "1000 K": -480}, "vibrational_entropy_J_per_K_mol_atoms": {"50 K": 5.6, "100 K": 16.6, "200 K": 31.9, "298 K": 41.4, "600 K": 58.6, "1000 K": 71.3}, "isochoric_heat_capacity_J_per_K_mol_atoms": {"50 K": 11.3, "100 K": 19.8, "200 K": 23.5, "298 K": 24.3, "600 K": 24.8, "1000 K": 24.9}, "isochoric_specific_heat_at_298_K_J_per_g_K": 0.606, "mean_on_site_force_constant_N_per_m": {"Ca": 33}, "rms_displacement_along_one_axis_at_298_K_Å": {"Ca": 0.153}, "rms_displacement_along_one_axis_at_0_K_Å": {"Ca": 0.065}}, "measured": ["The measured heat capacity is 25.9 J/(K·mol of atoms), at 298 K, from a thermochemical table (quoted by the CRC Handbook of Chemistry and Physics, 2000).", "The measured standard entropy is 41.6 J/(K·mol of atoms), at 298 K (quoted by the CRC Handbook of Chemistry and Physics, 2000).", "A measured heat capacity is at constant pressure, and so tends to lie above one at constant volume. It also includes any share of the spins and of the conduction electrons.", "A measured entropy includes any share of the spins and of the conduction electrons, and what expansion adds, which a value at a fixed volume leaves out.", "Measured: Debye temperature 230 K (fcc, low-temperature value).", "Measured: Debye temperature 226 K (calorimetric, fitted to heat capacity curve).", "Measured: Debye temperature 230 K (fcc).", "Measured: heat capacity 26.2 J/(mol K) (fcc, 298 K).", "Measured: heat capacity 25.31 J/(mol K) (α, 298.15 K).", "Measured: heat capacity 25.929 J/(mol K) (Crystal I, 298.15 K).", "Measured: standard entropy 41.42 J/(mol K) (α, 298.15 K).", "Measured: standard entropy 41.42 J/(mol K), or 41.42 J/(K·mol of atoms) (α, 298.15 K)."], "ground_state": {"method": "r²SCAN", "program": "dft", "energy_above_hull_meV_per_atom": 0, "magnetic_order": "none"}, "notes_on_the_results": {"notes": ["The zone's boundary is listed only where a wave doubles the cell. The softest mode there moves the atoms mostly across the wavevector.", "The spectrum has no gap wider than 6 cm⁻¹."]}, "run_times": {"this_property": ["r²SCAN single point, 3 runs (1 atom, 18×18×18 k-mesh): 5 to 6 s each on 4 vCPUs (AMD EPYC), summing to 16 s.", "r²SCAN single point, 18 runs: from 14 s (2 atoms, 2,916 k-points) to 67 s (6 atoms, 972 k-points) on 16 vCPUs (AMD EPYC), summing to 11 min.", "phonopy, phonon spectrum and thermal properties from given force constants (1 atom): 2 s on 4 vCPUs (AMD EPYC).", "phonopy, phonon density of states from given force constants (1 atom): 4 s on 4 vCPUs (AMD EPYC).", "phonopy, phonon dispersion from given force constants (1 atom): 1 s on 4 vCPUs (AMD EPYC).", "Together these used 2.9 vCPU-hours."]}}